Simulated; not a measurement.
{"formula": "Cs4HSeCl", "space_group": "I4mm", "property": "refractive index and optical absorption", "method": {"name": "r²SCAN+rVV10 by independent particles, moved to HSE06's gap, without excitons, local fields, phonons or spin–orbit coupling", "program": "dft", "known_error": "In our tests on 54 crystals with direct gaps over 1.2 eV, it missed the refractive index measured below the gap by 3% on average, while Abbe numbers were about a quarter too high, and absorption near the edge was often only half the measured."}, "notes": ["The onsets share the error of HSE06's gap. In our tests on 150 semiconductors to which it gave 1 to 4 eV, HSE06 missed the measured gap by 0.3 eV on average, and was up to about 1 eV too narrow in ionic ones.", "The remaining notes are on the crystal's structure and ground state.", "The gap in r²SCAN+rVV10 is typically 20 to 30% too narrow, by our tests."], "structure": {"cell": {"a": 5.423, "c": 18.711}, "sites": [["Cs", "2a", 0, 0, 0], ["Cs", "2a", 0, 0, 0.3579], ["Cs", "4b", 0, 0.5, 0.1689], ["H", "2a", 0, 0, 0.2046], ["Se", "2a", 0, 0, 0.5427], ["Cl", "2a", 0, 0, 0.8128]], "relaxed_in": "r²SCAN+rVV10", "starting_structure": "a calculated one from the Alexandria database"}, "values": {"refractive_index_at_long_wavelengths": 1.81, "electronic_permittivity": 3.28, "refractive_index_at_589_nm": 1.88, "refractive_index_at_589_nm_by_polarisation": {"across c": 1.89, "along c": 1.88}, "birefringence_at_long_wavelengths": 0.003, "birefringence_at_589_nm": 0.009, "abbe_number": 14, "onset_of_direct_absorption_at_1_per_μm_eV": 3.05, "onset_above_band_gap_eV": 0.16, "onset_of_direct_absorption_at_10_per_μm_eV": 3.92, "direct_absorption_at_589_nm_per_μm": 0, "efficiency_of_an_ideal_solar_cell_0.5_μm_thick_by_direct_absorption_percent": 3.7}, "ground_state": {"method": "r²SCAN+rVV10", "program": "dft", "energy_above_hull_meV_per_atom": 61, "magnetic_order": "none"}, "notes_on_the_results": {"notes": ["Every transition is moved up by 0.54 eV, which makes the least direct gap 3.01 eV, as in HSE06. The band gap in HSE06 is 2.89 eV, and without phonons nothing is absorbed between the two.", "The transition across r²SCAN+rVV10's least direct gap, at Γ, is allowed: its Kane energy 2|p|²/m is 1.39 eV, as a mean over polarisations (2.1 across c and 0.00 along c). That is summed over the 2 transitions within about 0.03 eV of the lowest.", "Some polarisation reaches 1 per μm at 3.03 eV, and at 3.36 eV all of them do, a spread of 0.33 eV. By axis, it is first reached at 3.03 eV across c and 3.36 eV along c.", "Up to 10 eV, the mean ε₂, smoothed by 0.1 eV, has peaks of 3.3 at 4.9 eV, 2.7 at 6.4 eV and 2.7 at 7.6 eV.", "Sunlight (AM1.5G) offers 2.5 mA/cm² above the band gap of 2.89 eV, of which a film 500 nm thick on a mirror, with no reflection at its front, absorbs 1.6 by direct transitions. With only the radiative loss of a perfect absorber with that gap, a film's efficiency would be 3.7%."]}, "run_times": {"this_property": ["HSE06 single point with band energies (7 atoms, 75 k-points, bands at 4 k-points): 22 s on 16 vCPUs (Intel Xeon).", "r²SCAN+rVV10 single point with independent-particle optics (7 atoms, 75 k-points, 77 bands, k·p interpolation between the k-points): 35 s on 4 vCPUs (Intel Xeon).", "r²SCAN+rVV10 single point with independent-particle optics (7 atoms, 75 k-points, 1 k-point for the optics, 16 empty bands): 31 s on 4 vCPUs (Intel Xeon).", "Together these used 10 vCPU-minutes."]}}